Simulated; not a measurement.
{"material": "amorphous Si₄₆C₂₅N₁₉H₁₀ at 2.580 g/cm³", "family": "covalent amorphous films", "design": {"base": "Si", "second": "N", "second_percent": 19, "third": "H", "third_percent": 10, "fourth": "C", "fourth_percent": 25, "packing": 98}, "nominal_atomic_percent": {"C": 25.0, "H": 10.0, "N": 19.0, "Si": 46.0}, "method": "One cell of this glass, which learned potentials quenched from the melt and DFT then relaxed. One cell's values scatter about the glass's. Springs hindered gas molecules from forming while it was hot, and where there is Si they also hinder any O from bonding to C or H. The density is an input. So fast a quench leaves far more dangling bonds than a real film has, and the composition may really crystallise or unmix. VASP then calculated the cells in r²SCAN+rVV10 at one k-point, without spin. A cell counts as relaxed if no force is over 0.15 eV/Å. A learned potential proposes how the ions follow a strain or a field, and directions in which it slides are pinned. That can leave one cell's modulus a fifth too high. The moduli are Voigt's averages, an upper bound. Neighbours are counted within 0.4 Å of the sum of their covalent radii but not across four-membered rings, and their means are over the atoms other than hydrogen. The mean bond length averages each kind of bond's median, and leaves out bonds to hydrogen. The formation energy is from the elements' crystals and molecules, whose runs had their own cutoff and k-meshes, with no correction. The electrons' responses are plain r²SCAN's. The spectrum is of independent electrons on a finer mesh, with the empty bands raised by HSE06's shift. The index is at 633 nm, from ε∞ in a finite field, with that spectrum's dispersion. A defect's absorption can pull a cell's index below √ε∞.", "check_against_measurements": {"summary": "Against measurements on deposited films, at their measured densities, this method's mean error, and its root-mean-square error in a change, were: Young's modulus 15% high and 31% (9 cases, and 4 with no value); index 31% high and 76% (10 cases, and 7 with no value); dielectric constant κ 4% low and 23% (13 cases, and 1 with no value). Over amorphous materials of all sorts, they were 1% high and 2% for 50 bond lengths, and 1% high and 13% for 53 coordination numbers. The index did no better than predicting no change. No formation energy or thermal conductivity was compared.", "properties": {"Young's modulus": {"bar": "missed, with an error in a change of 31%, against a bar of 22% and 143% for predicting no change", "least_change_taken_as_resolved": "37%"}, "dielectric constant κ": {"bar": "missed, with an error in a change of 23%, against a bar of 15% and 40% for predicting no change", "least_change_taken_as_resolved": "27%"}, "mean bond length": {"bar": "missed, with an error in a change of 2.7% among films, against a bar of 2% and 22% for predicting no change", "least_change_taken_as_resolved": "4%"}, "mean coordination number": {"bar": "missed, with an error in a change of 13% (15% among films), against a bar of 10% and 69% for predicting no change", "least_change_taken_as_resolved": "17%"}}, "failed": {"refractive index": "an error in a change of 76%, against a bar of 3.5% and 18% for predicting no change"}}, "atoms_in_the_cell": {"C": 27, "H": 11, "N": 21, "Si": 50}, "density_g_per_cm3": 2.58, "youngs_modulus_gpa": 209.233, "mean_coordination": 3.714, "mean_bond_length_angstrom": 1.895, "formation_energy_ev_per_atom": -0.284, "pressure_gpa": -8.421, "static_dielectric_constant": 10.858, "refractive_index": 2.706, "bulk_modulus_gpa": 101.434, "shear_modulus_gpa": 90.482, "electronic_dielectric_constant": 6.346, "hse06_gap_between_levels_at_gamma_ev": 1.01, "failures": [], "structure_from_the_learned_potential": {"cubic_cell_side_angstrom": 10.939, "positions_angstrom": {"C": [[7.309, 9.813, 3.554], [7.137, 3.905, 5.391], [7.289, 5.516, 0.053], [5.603, 1.411, 2.251], [1.747, 3.805, 5.188], [3.936, 9.621, 2.404], [5.661, 1.111, 5.171], [10.575, 10.077, 10.458], [1.103, 7.509, 9.463], [9.199, 7.248, 10.492], [6.915, 9.446, 6.504], [8.176, 1.571, 6.786], [5.129, 6.815, 6.795], [2.464, 10.539, 9.349], [8.067, 5.442, 7.851], [10.403, 4.604, 9.59], [9.5, 8.419, 7.863], [0.293, 6.034, 6.868], [8.873, 7.339, 5.167], [5.245, 10.801, 10.717], [4.402, 3.197, 6.828], [9.912, 4.342, 3.902], [0.362, 5.987, 1.253], [0.833, 6.829, 3.957], [8.415, 1.603, 3.685], [1.712, 3.36, 2.158], [9.582, 3.276, 1.218]], "H": [[3.156, 0.681, 6.364], [2.813, 10.495, 8.307], [5.681, 10.448, 9.776], [0.764, 9.615, 4.037], [4.797, 6.502, 0.058], [3.747, 8.116, 9.417], [6.92, 4.98, 5.288], [5.749, 0.66, 7.865], [10.579, 1.814, 5.147], [6.409, 9.178, 3.513], [6.791, 2.161, 10.773]], "N": [[0.895, 2.072, 10.396], [9.713, 8.87, 1.879], [6.774, 7.715, 9.053], [1.023, 8.788, 6.485], [3.011, 1.256, 3.756], [3.686, 2.416, 9.615], [9.238, 1.682, 9.699], [10.723, 0.22, 7.854], [4.477, 3.573, 3.898], [9.545, 10.255, 5.499], [1.663, 3.664, 8.099], [2.871, 0.971, 0.97], [8.172, 0.283, 1.04], [7.07, 3.976, 2.59], [10.924, 0.751, 1.832], [8.826, 6.255, 2.378], [10.024, 3.59, 6.76], [5.349, 4.826, 9.136], [8.071, 10.509, 9.003], [4.627, 4.185, 1.11], [6.896, 8.65, 0.908]], "Si": [[5.411, 3.019, 5.349], [5.095, 9.165, 0.839], [6.702, 0.713, 3.665], [5.435, 8.34, 5.973], [1.431, 7.366, 7.555], [5.476, 5.178, 10.856], [3.616, 0.742, 10.345], [0.126, 9.922, 1.341], [8.23, 9.081, 5.096], [5.434, 3.35, 2.441], [6.565, 0.444, 6.644], [6.28, 6.215, 8.094], [2.364, 8.842, 1.499], [9.086, 0.857, 8.174], [8.252, 3.667, 6.871], [9.338, 1.525, 2.022], [7.378, 7.441, 10.681], [0.114, 4.485, 7.844], [9.734, 6.318, 3.95], [1.784, 6.664, 2.279], [8.737, 5.557, 9.638], [0.836, 5.753, 10.412], [9.803, 7.157, 1.289], [2.787, 4.006, 6.776], [10.513, 9.668, 6.855], [1.446, 8.509, 4.764], [3.334, 6.314, 6.774], [6.426, 0.989, 0.667], [3.861, 0.439, 5.087], [2.55, 8.692, 10.071], [8.103, 4.864, 1.56], [8.956, 0.064, 10.395], [0.702, 0.208, 9.373], [1.359, 1.748, 1.232], [2.879, 4.642, 1.22], [3.776, 9.146, 4.338], [8.139, 3.471, 3.893], [8.064, 9.491, 1.894], [3.85, 0.575, 2.36], [9.182, 0.991, 5.281], [1.519, 5.767, 5.317], [7.722, 8.972, 8.168], [10.91, 4.25, 2.19], [10.331, 8.347, 9.561], [4.661, 3.402, 8.528], [2.116, 3.217, 9.685], [9.412, 6.804, 6.824], [2.753, 3.008, 3.79], [10.173, 2.942, 10.42], [10.861, 3.487, 5.249]]}}, "structure_relaxed_by_dft": {"cubic_cell_side_angstrom": 10.939, "positions_angstrom": {"C": [[7.317, 9.825, 3.546], [7.096, 3.865, 5.417], [7.29, 5.526, 0.043], [5.591, 1.423, 2.25], [1.697, 3.794, 5.206], [3.931, 9.633, 2.427], [5.644, 1.099, 5.163], [10.586, 10.073, 10.462], [1.089, 7.497, 9.46], [9.186, 7.272, 10.503], [6.921, 9.436, 6.488], [8.181, 1.488, 6.734], [5.102, 6.845, 6.785], [2.482, 10.513, 9.357], [8.063, 5.523, 7.841], [10.394, 4.627, 9.6], [9.497, 8.416, 7.858], [0.252, 6.006, 6.876], [8.852, 7.32, 5.168], [5.269, 10.828, 10.725], [4.388, 3.271, 6.815], [9.895, 4.328, 3.922], [0.35, 6.008, 1.264], [0.827, 6.824, 3.972], [8.41, 1.606, 3.677], [1.715, 3.381, 2.155], [9.577, 3.291, 1.209]], "H": [[3.163, 0.712, 6.406], [2.844, 10.473, 8.317], [5.677, 10.484, 9.765], [0.788, 9.615, 4.064], [4.789, 6.531, 0.149], [3.697, 8.057, 9.323], [6.882, 4.946, 5.332], [5.756, 0.616, 7.858], [10.59, 1.768, 5.136], [6.422, 9.179, 3.479], [6.857, 2.247, 10.853]], "N": [[0.928, 2.115, 10.392], [9.735, 8.881, 1.877], [6.756, 7.755, 9.071], [1.03, 8.761, 6.5], [2.996, 1.261, 3.776], [3.757, 2.371, 9.58], [9.275, 1.679, 9.682], [10.731, 0.189, 7.842], [4.444, 3.573, 3.863], [9.57, 10.223, 5.466], [1.633, 3.647, 8.092], [2.867, 0.96, 0.977], [8.194, 0.308, 1.042], [7.064, 3.976, 2.592], [10.925, 0.779, 1.81], [8.835, 6.241, 2.378], [9.95, 3.54, 6.816], [5.281, 4.992, 9.084], [8.084, 10.514, 9.01], [4.62, 4.195, 1.095], [6.919, 8.678, 0.921]], "Si": [[5.362, 3.022, 5.349], [5.072, 9.094, 0.777], [6.679, 0.718, 3.657], [5.445, 8.347, 5.943], [1.408, 7.324, 7.561], [5.446, 5.212, 10.797], [3.65, 0.763, 10.337], [0.143, 9.947, 1.346], [8.237, 9.062, 5.085], [5.424, 3.354, 2.426], [6.566, 0.422, 6.628], [6.237, 6.243, 8.138], [2.377, 8.872, 1.497], [9.084, 0.85, 8.153], [8.062, 3.566, 7.012], [9.333, 1.547, 2.018], [7.361, 7.469, 10.699], [0.068, 4.45, 7.852], [9.724, 6.299, 3.962], [1.769, 6.687, 2.284], [8.724, 5.595, 9.623], [0.831, 5.773, 10.417], [9.794, 7.169, 1.293], [2.787, 3.998, 6.792], [10.514, 9.648, 6.843], [1.471, 8.507, 4.79], [3.323, 6.306, 6.785], [6.419, 1.033, 0.654], [3.843, 0.453, 5.113], [2.57, 8.661, 10.076], [8.099, 4.854, 1.548], [8.969, 0.078, 10.393], [0.717, 0.157, 9.343], [1.373, 1.766, 1.215], [2.892, 4.67, 1.25], [3.779, 9.166, 4.34], [8.11, 3.48, 3.927], [8.079, 9.512, 1.891], [3.842, 0.575, 2.373], [9.182, 0.959, 5.256], [1.486, 5.754, 5.351], [7.718, 8.981, 8.174], [10.897, 4.259, 2.198], [10.323, 8.349, 9.558], [5.263, 3.298, 8.406], [2.226, 3.107, 9.581], [9.36, 6.772, 6.85], [2.73, 3.011, 3.802], [10.19, 2.953, 10.405], [10.799, 3.476, 5.31]]}}, "run_times": ["melt and quenches on learned NEPs in LAMMPS, and an anneal on PET-MAD-S 1.6, 6 runs (109 to 111 atoms): 3,687 to 6,558 s each on 4 vCPUs (AMD EPYC).", "r²SCAN+rVV10 relaxation in VASP, 6 runs (109 to 111 atoms): 377 to 997 s each on 16 vCPUs (AMD EPYC, Intel Xeon).", "r²SCAN response to a field in VASP, 4 runs (109 to 111 atoms): 1,023 to 2,281 s each on 16 vCPUs (AMD EPYC, Intel Xeon).", "r²SCAN+rVV10 force constants in VASP, 4 runs (109 to 111 atoms): 432 to 860 s each on 16 vCPUs (AMD EPYC, Intel Xeon).", "r²SCAN+rVV10 elastic constants in VASP, 6 runs (109 to 111 atoms): 529 to 1,789 s each on 16 vCPUs (AMD EPYC, Intel Xeon).", "HSE06 levels in VASP, 4 runs (109 to 111 atoms): 77 to 115 s each on 16 vCPUs (AMD EPYC, Intel Xeon).", "r²SCAN optical spectrum in VASP, 4 runs (109 to 111 atoms): 301 to 833 s each on 16 vCPUs (AMD EPYC, Intel Xeon).", "r²SCAN response to a field in VASP (again, by damped steps, as the Born charges had missed their sum rule) (111 atoms): 2,828 s on 16 vCPUs (AMD EPYC)."]}